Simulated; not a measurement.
{"molecule": "MoCl4(NCMe)", "what": "How (acetonitrile)tetrachloromolybdenum ionises, takes up an electron and breaks into ions, in the gas", "formula": "C2H3Cl4MoN", "ligands": {"NCMe": "acetonitrile"}, "about": "Each species is calculated as one molecule in vacuum, in its lowest form found. Molecules are chosen to fill series, and some have never been made.", "series": ["The ions of MCl4(NCMe), in the gas", "The ions of MoClₙ(NCMe), in the gas", "The ions of MoCl4(NCMe)ₙ, in the gas", "Ions by the loss of Cl from MCl4(NCMe), in the gas", "Ions by the loss of Cl from MoClₙ(NCMe), in the gas", "Ions by the loss of Cl from MoCl4(NCMe)ₙ, in the gas", "Ions by the loss of NCMe from MCl4(NCMe), in the gas", "Ions by the loss of NCMe from MoClₙ(NCMe), in the gas"], "method": {"program": "PySCF 2.15.1, with density fitting. Our own code converges most of its orbitals, by direct minimisation, moves the atoms, and does some of its sums in a faster order.", "structures": "Relaxed in ωB97X-D3(BJ) and def2-TZVP (def2-SVP on C and H past 12 atoms), with core potentials beyond Kr, and with diffuse s and p functions for an anion. Differences of its forces gave the harmonic vibrations. Hirshfeld's charges and spins rest on spherical, spin-restricted Hartree–Fock atoms in their ground configurations, with fractional fillings.", "search": "A neutral's shapes, conformers and spins were searched with the learned potential OrbMol-v2, and then with DFT. Each ion was relaxed in its likely spins, first in def2-SVP, from the neutral's structure, from forms that the potential proposed and, with up to 8 atoms, from stretched and bent ones. It's the lowest form that any start reached, even if its bonds changed. Other isomers weren't searched for, and may lie lower. Anions were also given a start with an acetonitrile bound side-on. For MoCl3(NCMe) the neutral was also given a start with its acetonitrile side-on, and the ions started from an earlier search's forms too. DFT then also relaxed MoCl4(NCMe)⁻ and MoCl3(NCMe)⁻ from the potential's forms with an acetonitrile split into CH3 and CN on the metal. No neutral had such a start, so an affinity to one of those forms includes the energy of its change of bonds. Whatever its spin, such a further form is given only if, with the shared terms, it's over 0.05 eV below the first in ωB97M-V, and below it in another functional too.", "energies": "Differences of single points on those structures, with all electrons and scalar relativity (X2C), in x2c-TZVPPall with diffuse s, p and d functions (on H, x2c-TZVPall with a diffuse s). Each electronic state is the lowest found in ωB97X-D3(BJ), and the other methods start from it. Open shells are unrestricted, and so is a singlet where that was found to lower it. The main method is ωB97M-V, whose VV10 term is added after convergence, and B2GP-PLYP is a double hybrid. Each species has the spin that is lowest in ωB97M-V, unless all three other functionals put another lower. PBE0, and r²SCAN more so, tend to spread a hole or an extra electron too widely, which makes such ions too stable. An anion counts only if it holds its electron, in ωB97M-V and at its own structure, since the energy of one that doesn't depends on the basis.", "shared_terms": "Every method's value includes the same spin–orbit shift, from two-component X2C with Boettger's screening, in a split-valence basis, with 30% exact and 70% non-collinear Slater exchange, whose spin part is scaled where a transition metal's spin would otherwise change. In tests that scaling itself lowered a state by up to 0.14 eV (2% of an ionisation energy), and which states had it isn't recorded. The shift can also miss much of a degenerate level's lowering, which matters most in small radicals of heavy metals. Adiabatic values and thresholds are for 0 K, with the same unscaled zero-point energies. Vertical ones have none. An affinity is positive where the anion lies below the neutral.", "neutrals_whose_search_was_refined_in_PBE0-D3(BJ)_in_dft": ["MoCl4(NCMe)", "MoCl4", "MeCN"]}, "checks_against_measurements": ["On 24 measured vertical ionisation energies of transition metals' compounds (d⁰ and d¹⁰ halides and oxides, metallocenes and two carbonyls), ωB97M-V is off by a mean of 0.22 eV (2.3%), which passes the limit of 5% that was set beforehand, as do its trends. It had no case like this one, so this counts as unchecked.", "On 23 measured adiabatic ionisation energies of transition metals' compounds (small oxides, carbonyls, Cp compounds and three monofluorides), ωB97M-V is off by a mean of 0.22 eV (2.9%), which passes the limit of 5% that was set beforehand, as do its trends. It had no case like this one, so this counts as unchecked.", "On 36 measured adiabatic electron affinities of transition metals' compounds (mostly oxides and carbonyls, with only two halides), ωB97M-V is off by a mean of 0.20 eV (9.8%), which passes the limit of 12% that was set beforehand, as do its trends. It had no case like this one, so this counts as unchecked.", "On 14 measured vertical detachment energies (two thirds of them of metal halides' closed-shell anions), ωB97M-V is off by a mean of 0.13 eV (2.7%), but that is too few to judge. It gave no value for 1 more. Its mean signed error is -2.0%, and its largest is 0.22 eV. Its differences between related molecules are 17% off, and 5 of the 5 that are clearly not zero have the right sign. The other methods' mean errors are PBE0-D3(BJ) 11.1% on 14, r²SCAN-D4 15.0% on 14, B2GP-PLYP-D3(BJ) 5.4% on 14, CCSD(T) 1.2% on 14.", "On 16 measured thresholds of dissociative ionisation (of halomethanes, three hydrides and three carbonyls), ωB97M-V is off by a mean of 0.25 eV (2.1%), which passes the limit of 3% that was set beforehand, as do its trends. It had no case like this one, so this counts as unchecked.", "Vertical affinities and the other thresholds have no check of their own."], "check_of_the_search": "120 of these molecules, of up to 25 atoms, were drawn at random and calculated again from other starts, with twice the search. Of 63 main-group ones, 59 kept their ionisation energies and adiabatic affinity within 0.05 eV (about 0.5% of an ionisation energy), and in 1 a value changed by over 0.2 eV or only one search found the ion. Of 57 with a transition metal, 54 kept their ionisation energies and adiabatic affinity within 0.05 eV (about 0.5% of an ionisation energy), and in none a value changed by over 0.2 eV or only one search found the ion.", "check_in_a_second_code": "Psi4 1.11 repeated ωB97M-V's single points for 56 small molecules drawn at random, from its own first guess and with no search for the electronic state. Of 99 adiabatic ionisation energies and affinities, 88 agree within 0.02 eV (about 0.2% of an ionisation energy, or 1% of an affinity), and 9 differ by over 0.1 eV. In 8 of those Psi4's total energies are the higher, as they would be if it stopped in a higher state. The median difference is 0.3 meV. ", "doubts": ["Some of these results are doubtful; see the notes after them."], "ionisation": {"vertical_ionisation_energy": {"eV": {"ωB97M-V": 8.37, "PBE0-D3(BJ)": 8.16, "r²SCAN-D4": 7.88, "B2GP-PLYP-D3(BJ)": 7.94}, "agreement": "They agree on its sign, and span 0.49 eV (6% of ωB97M-V's).", "of_which_eV": {"spin–orbit": -0.04}}, "adiabatic_ionisation_energy": {"eV": {"ωB97M-V": 8.24, "PBE0-D3(BJ)": 8.02, "r²SCAN-D4": 7.83, "B2GP-PLYP-D3(BJ)": 7.87}, "agreement": "They agree on its sign, and span 0.41 eV (5% of ωB97M-V's).", "of_which_eV": {"zero-point": 0.01, "spin–orbit": -0.01}}, "the_ion's_relaxation_from_the_neutral's_structure_in_ωB97M-V_eV": -0.18, "the_orbital_that_is_emptied_in_ωB97M-V": {"percent_on": {"Mo 4d": 63, "Cl 3p": 33}, "rms_radius_Å": 1.7, "without_that_electron_it_is_a": "doublet"}}, "attachment": {"vertical_electron_affinity": {"eV": {"ωB97M-V": 1.74, "PBE0-D3(BJ)": 1.62, "r²SCAN-D4": 1.47, "B2GP-PLYP-D3(BJ)": 1.54}, "agreement": "They agree on its sign, and span 0.27 eV (16% of ωB97M-V's).", "of_which_eV": {"spin–orbit": 0.02}}, "adiabatic_electron_affinity": {"eV": {"ωB97M-V": 2.57, "PBE0-D3(BJ)": 2.38, "r²SCAN-D4": 2.26, "B2GP-PLYP-D3(BJ)": 2.33}, "agreement": "They agree on its sign, and span 0.31 eV (12% of ωB97M-V's).", "of_which_eV": {"zero-point": 0.03, "spin–orbit": 0.0}}, "anion's_vertical_detachment_energy": {"eV": {"ωB97M-V": 3.26, "PBE0-D3(BJ)": 3.07, "r²SCAN-D4": 2.87, "B2GP-PLYP-D3(BJ)": 3.01}, "agreement": "They agree on its sign, and span 0.39 eV (12% of ωB97M-V's).", "of_which_eV": {"spin–orbit": -0.01}}, "the_ion's_relaxation_from_the_neutral's_structure_in_ωB97M-V_eV": -0.83, "the_extra_electron's_orbital_in_the_relaxed_anion_in_ωB97M-V": {"percent_on": {"Mo 4d": 66, "Cl 3p": 30}, "rms_radius_Å": 1.7, "without_that_electron_it_is_a": "triplet"}}, "breaking": {"a_threshold_is": "The least energy that an electron has to bring, for two parts at rest in their lowest forms. An ion can appear later than that, since no barrier or rate of breaking is calculated, and attachment happens only at the molecule's resonances, which aren't calculated either. A negative threshold means that the step gives out energy. To break a bond into neutrals or an ion pair, an electron usually has to excite the molecule first, which can take several eV more than the energy given. Only the breaks that are listed were calculated, and another, such as one within a ligand or the loss of H2 or HX, may need less.", "breaks": [{"parts": [{"species": "MoCl3(NCMe)", "name": "(acetonitrile)trichloromolybdenum", "spins": {"MoCl3(NCMe)": "doublet", "MoCl3(NCMe)⁺": "triplet", "MoCl3(NCMe)⁻": "triplet"}, "in_ωB97M-V_eV": {"adiabatic ionisation energy": 7.0, "adiabatic electron affinity, to MoCl3(NCMe)⁻ (rearranged)": 2.77}, "notes": ["MoCl3(NCMe) has 1 further Mo–C contact at a bonding distance (1.99 Å).", "MoCl3(NCMe)⁻ has 1 stretched or broken Mo–N bond (3.30 Å), 1 stretched or broken C–C bond (2.86 Å) and 1 new Mo–C contact at a bonding distance (2.08 Å).", "In ωB97M-V a triplet form of MoCl3(NCMe)⁻ with no acetonitrile split lies 0.23 eV higher at 0 K, and gives an affinity of 2.54 eV."]}, {"species": "Cl", "name": "chlorine atom", "spins": {"Cl": "doublet", "Cl⁺": "triplet", "Cl⁻": "singlet"}, "in_ωB97M-V_eV": {"adiabatic ionisation energy": 12.99, "adiabatic electron affinity": 3.59}}], "thresholds": [{"bond dissociation energy at 0 K": "MoCl4(NCMe) → MoCl3(NCMe) + Cl", "eV": {"ωB97M-V": 3.4, "PBE0-D3(BJ)": 3.26, "r²SCAN-D4": 3.27, "B2GP-PLYP-D3(BJ)": 3.27}, "agreement": "They agree on its sign, and span 0.14 eV (4% of ωB97M-V's).", "of_which_eV": {"zero-point": -0.04, "spin–orbit": -0.04}}, {"dissociative ionisation": "e⁻ + MoCl4(NCMe) → MoCl3(NCMe)⁺ + Cl + 2 e⁻", "eV": {"ωB97M-V": 10.39, "PBE0-D3(BJ)": 10.3, "r²SCAN-D4": 10.32, "B2GP-PLYP-D3(BJ)": 10.38}, "agreement": "They agree on its sign, and span 0.09 eV (1% of ωB97M-V's).", "of_which_eV": {"zero-point": -0.04, "spin–orbit": -0.04}, "dissociation_energy_of_MoCl4(NCMe)⁺_into_these_in_ωB97M-V_eV": 2.15}, {"dissociative ionisation": "e⁻ + MoCl4(NCMe) → MoCl3(NCMe) + Cl⁺ + 2 e⁻", "eV": {"ωB97M-V": 16.38, "PBE0-D3(BJ)": 16.23, "r²SCAN-D4": 16.3, "B2GP-PLYP-D3(BJ)": 16.16}, "agreement": "They agree on its sign, and span 0.22 eV (1% of ωB97M-V's).", "of_which_eV": {"zero-point": -0.04, "spin–orbit": -0.01}, "dissociation_energy_of_MoCl4(NCMe)⁺_into_these_in_ωB97M-V_eV": 8.14}, {"dissociative attachment": "e⁻ + MoCl4(NCMe) → MoCl3(NCMe)⁻ (rearranged) + Cl", "eV": {"ωB97M-V": 0.62, "PBE0-D3(BJ)": 0.82, "r²SCAN-D4": 0.85, "B2GP-PLYP-D3(BJ)": 0.73}, "agreement": "They agree on its sign, and span 0.23 eV (37% of ωB97M-V's).", "of_which_eV": {"zero-point": -0.16, "spin–orbit": -0.04}, "dissociation_energy_of_MoCl4(NCMe)⁻_into_these_in_ωB97M-V_eV": 3.2}, {"dissociative attachment": "e⁻ + MoCl4(NCMe) → MoCl3(NCMe) + Cl⁻", "eV": {"ωB97M-V": -0.19, "PBE0-D3(BJ)": -0.26, "r²SCAN-D4": -0.3, "B2GP-PLYP-D3(BJ)": -0.24}, "agreement": "They agree on its sign, and span 0.11 eV (58% of ωB97M-V's).", "of_which_eV": {"zero-point": -0.04, "spin–orbit": 0.0}, "dissociation_energy_of_MoCl4(NCMe)⁻_into_these_in_ωB97M-V_eV": 2.38}, {"ion pair": "e⁻ + MoCl4(NCMe) → MoCl3(NCMe)⁺ + Cl⁻ + e⁻", "eV": {"ωB97M-V": 6.81, "PBE0-D3(BJ)": 6.78, "r²SCAN-D4": 6.75, "B2GP-PLYP-D3(BJ)": 6.88}, "agreement": "They agree on its sign, and span 0.13 eV (2% of ωB97M-V's).", "of_which_eV": {"zero-point": -0.04, "spin–orbit": 0.0}}]}, {"parts": [{"species": "MoCl4", "name": "molybdenum tetrachloride", "spins": {"MoCl4": "triplet", "MoCl4⁺": "doublet", "MoCl4⁻": "quartet"}, "in_ωB97M-V_eV": {"adiabatic ionisation energy": 8.97, "adiabatic electron affinity": 2.92}}, {"species": "MeCN", "name": "acetonitrile", "spins": {"MeCN": "singlet", "MeCN⁺": "doublet"}, "in_ωB97M-V_eV": {"adiabatic ionisation energy": 11.86}, "notes": ["No form of MeCN⁻ was found that holds its electron and lies less than 1 eV above MeCN, in ωB97X-D3(BJ) and without zero-point energy."]}], "thresholds": [{"bond dissociation energy at 0 K": "MoCl4(NCMe) → MoCl4 + MeCN", "eV": {"ωB97M-V": 0.82, "PBE0-D3(BJ)": 0.82, "r²SCAN-D4": 0.8, "B2GP-PLYP-D3(BJ)": 0.87}, "agreement": "They agree on its sign, and span 0.07 eV (9% of ωB97M-V's).", "of_which_eV": {"zero-point": -0.06, "spin–orbit": 0.0}}, {"dissociative ionisation": "e⁻ + MoCl4(NCMe) → MoCl4⁺ + MeCN + 2 e⁻", "eV": {"ωB97M-V": 9.79, "PBE0-D3(BJ)": 9.63, "r²SCAN-D4": 9.41, "B2GP-PLYP-D3(BJ)": 9.48}, "agreement": "They agree on its sign, and span 0.38 eV (4% of ωB97M-V's).", "of_which_eV": {"zero-point": -0.04, "spin–orbit": 0.0}, "dissociation_energy_of_MoCl4(NCMe)⁺_into_these_in_ωB97M-V_eV": 1.55}, {"dissociative ionisation": "e⁻ + MoCl4(NCMe) → MoCl4 + MeCN⁺ + 2 e⁻", "eV": {"ωB97M-V": 12.68, "PBE0-D3(BJ)": 12.61, "r²SCAN-D4": 12.48, "B2GP-PLYP-D3(BJ)": 12.94}, "agreement": "They agree on its sign, and span 0.46 eV (4% of ωB97M-V's).", "of_which_eV": {"zero-point": -0.2, "spin–orbit": 0.0}, "dissociation_energy_of_MoCl4(NCMe)⁺_into_these_in_ωB97M-V_eV": 4.45}, {"dissociative attachment": "e⁻ + MoCl4(NCMe) → MoCl4⁻ + MeCN", "eV": {"ωB97M-V": -2.11, "PBE0-D3(BJ)": -1.87, "r²SCAN-D4": -1.71, "B2GP-PLYP-D3(BJ)": -1.79}, "agreement": "They agree on its sign, and span 0.40 eV (19% of ωB97M-V's).", "of_which_eV": {"zero-point": -0.09, "spin–orbit": 0.0}, "dissociation_energy_of_MoCl4(NCMe)⁻_into_these_in_ωB97M-V_eV": 0.47}, {"ion pair": "e⁻ + MoCl4(NCMe) → MoCl4⁻ + MeCN⁺ + e⁻", "eV": {"ωB97M-V": 9.76, "PBE0-D3(BJ)": 9.91, "r²SCAN-D4": 9.97, "B2GP-PLYP-D3(BJ)": 10.27}, "agreement": "They agree on its sign, and span 0.51 eV (5% of ωB97M-V's).", "of_which_eV": {"zero-point": -0.23, "spin–orbit": 0.0}}]}], "notes": ["In ωB97M-V the lowest dissociative ionisation here is e⁻ + MoCl4(NCMe) → MoCl4⁺ + MeCN + 2 e⁻, at 9.79 eV. It's the lowest in the other methods too.", "In ωB97M-V the lowest dissociative attachment here is e⁻ + MoCl4(NCMe) → MoCl4⁻ + MeCN, at -2.11 eV. It's the lowest in the other methods too."]}, "structures": [{"species": "MoCl4(NCMe)", "spin": "triplet", "⟨S²⟩_in_ωB97M-V": 2.01, "spins_relaxed": ["singlet", "triplet"], "electronic_energies_of_other_low_spins_over_this_one_eV": {"singlet": {"ωB97M-V": 0.33, "PBE0-D3(BJ)": 0.34, "r²SCAN-D4": 0.37, "B2GP-PLYP-D3(BJ)": 0.35, "note": "This is a mixture of spins (⟨S²⟩ is 1.00 in ωB97M-V), so the pure singlet's gap may differ much. It's probably about twice as large."}}, "in_ωB97X-D3(BJ)": {"parts": [{"part": "Mo", "count": 1, "Hirshfeld_charge_e": 0.58, "Hirshfeld_spin": 1.56}, {"part": "Cl", "count": 3, "distances_Å": {"Mo–Cl": 2.248}, "Hirshfeld_charge_e": -0.18, "Hirshfeld_spin": 0.08}, {"part": "Cl", "count": 1, "distances_Å": {"Mo–Cl": 2.275}, "Hirshfeld_charge_e": -0.25, "Hirshfeld_spin": 0.15}, {"part": "NCMe", "count": 1, "distances_Å": {"Mo–N": 2.217}, "Hirshfeld_charge_e": 0.22, "Hirshfeld_spin": 0.05}], "angles_degrees": {"Cl–Mo–Cl": [96, 119], "Cl–Mo–N": [84, 180]}, "zero_point_energy_eV": 1.445, "atoms_Å": "Mo 0.000 0.000 0.000; Cl -1.919 0.762 -0.890; Cl 1.935 0.400 -1.072; Cl 0.054 -0.519 2.186; Cl -0.238 -2.139 -0.737; C 0.490 4.530 1.551; C 0.343 3.160 1.085; N 0.228 2.085 0.719; H 1.361 4.982 1.074; H -0.404 5.098 1.291; H 0.623 4.533 2.633"}}, {"species": "MoCl4(NCMe)⁺", "spin": "doublet", "⟨S²⟩_in_ωB97M-V": 0.76, "spins_relaxed": ["doublet", "quartet"], "starts_relaxed": {"by the learned potential": 31, "by DFT": 3}, "in_ωB97X-D3(BJ)": {"parts": [{"part": "Mo", "count": 1, "Hirshfeld_charge_e": 0.75, "Hirshfeld_spin": 0.76}, {"part": "Cl", "count": 2, "distances_Å": {"Mo–Cl": 2.188}, "Hirshfeld_charge_e": -0.02, "Hirshfeld_spin": 0.09}, {"part": "Cl", "count": 2, "distances_Å": {"Mo–Cl": 2.181}, "Hirshfeld_charge_e": 0.01, "Hirshfeld_spin": 0.01}, {"part": "NCMe", "count": 1, "distances_Å": {"Mo–N": 2.217}, "Hirshfeld_charge_e": 0.3, "Hirshfeld_spin": 0.02}], "angles_degrees": {"Cl–Mo–Cl": [96, 115, 116, 126], "Cl–Mo–N": [84, 180]}, "zero_point_energy_eV": 1.457, "atoms_Å": "Mo 0.000 0.000 0.000; Cl -1.876 0.742 -0.848; Cl 1.802 0.447 -1.145; Cl -0.089 -0.464 2.130; Cl -0.233 -2.064 -0.712; C 0.456 4.539 1.529; C 0.335 3.165 1.076; N 0.241 2.083 0.717; H 1.325 4.998 1.054; H -0.448 5.087 1.255; H 0.580 4.549 2.614"}}, {"species": "MoCl4(NCMe)⁻", "spin": "quartet", "⟨S²⟩_in_ωB97M-V": 3.77, "spins_relaxed": ["doublet", "quartet"], "electronic_energies_of_other_low_spins_over_this_one_eV": {"doublet": {"ωB97M-V": 0.41, "PBE0-D3(BJ)": 0.25, "r²SCAN-D4": 0.15, "B2GP-PLYP-D3(BJ)": 0.17}}, "starts_relaxed": {"by the learned potential": 54, "by DFT": 10}, "in_ωB97X-D3(BJ)": {"parts": [{"part": "Mo", "count": 1, "Hirshfeld_charge_e": 0.43, "Hirshfeld_spin": 2.43}, {"part": "Cl", "count": 1, "distances_Å": {"Mo–Cl": 2.332}, "Hirshfeld_charge_e": -0.35, "Hirshfeld_spin": 0.13}, {"part": "Cl", "count": 2, "distances_Å": {"Mo–Cl": 2.406}, "Hirshfeld_charge_e": -0.41, "Hirshfeld_spin": 0.12}, {"part": "Cl", "count": 1, "distances_Å": {"Mo–Cl": 2.351}, "Hirshfeld_charge_e": -0.38, "Hirshfeld_spin": 0.11}, {"part": "NCMe", "count": 1, "distances_Å": {"Mo–N": 2.176}, "Hirshfeld_charge_e": 0.13, "Hirshfeld_spin": 0.1}], "angles_degrees": {"Cl–Mo–Cl": [94, 101, 104, 154], "Cl–Mo–N": [84, 86, 170]}, "zero_point_energy_eV": 1.412, "atoms_Å": "Mo 0.000 0.000 0.000; Cl -2.127 0.486 -0.825; Cl 1.344 0.256 -1.979; Cl -0.386 0.082 2.373; Cl 0.123 -2.348 -0.045; C 0.366 4.745 0.328; C 0.303 3.293 0.248; N 0.242 2.155 0.180; H -0.577 5.166 -0.023; H 0.533 5.048 1.363; H 1.181 5.112 -0.296"}}], "notes_on_the_results": {"doubts": ["The methods disagree on the spin of MoCl3(NCMe): the quartet is lower in ωB97M-V, by up to 0.03 eV. The relaxed MoCl3(NCMe) is taken as the doublet in every method."]}, "run_times": ["ωB97X-D3(BJ) relaxations of a neutral species, with its vibrations, and its single points in four functionals and with spin–orbit coupling, and its ions at that structure, its Hartree–Fock orbitals and its dipole in small fields, in PySCF, 3 runs (5 to 11 atoms): 1,168 to 3,217 s each on 8 vCPUs (AMD EPYC, Intel Xeon).", "search over the ions' shapes, conformers and spins, with the learned potential OrbMol-v2, 4 runs (5 to 11 atoms): 21 to 57 s each on 4 vCPUs (AMD EPYC, Intel Xeon).", "ωB97X-D3(BJ) relaxations of a cation, with its vibrations, and its single points in four functionals and with spin–orbit coupling, in PySCF, 3 runs (5 to 11 atoms): 556 to 2,284 s each on 8 vCPUs (AMD EPYC).", "ωB97X-D3(BJ) relaxations of an anion, with its vibrations, and its single points in four functionals and with spin–orbit coupling, in PySCF, 3 runs (5 to 11 atoms): 1,162 to 4,609 s each on 8 vCPUs (AMD EPYC, Intel Xeon).", "ωB97X-D3(BJ) relaxations of an anion, with a single point in ωB97M-V, in PySCF (11 atoms): 802 s on 8 vCPUs (AMD EPYC).", "search over shapes, conformers and spins, with the learned potential OrbMol-v2 (10 atoms): 48 s on 4 vCPUs (Intel Xeon).", "ωB97X-D3(BJ) relaxations of an anion, with its vibrations, and its single points in four functionals and with spin–orbit coupling, in PySCF, 2 runs (1 to 10 atoms): 13 to 2,118 s each on 4 vCPUs (AMD EPYC).", "ωB97X-D3(BJ) relaxations of a neutral species, with its vibrations, and its single points in four functionals and with spin–orbit coupling, and its ions at that structure, its Hartree–Fock orbitals and its dipole in small fields, in PySCF, 2 runs (1 to 6 atoms): 20 to 127 s each on 4 vCPUs (AMD EPYC).", "ωB97X-D3(BJ) relaxations of a cation, with its vibrations, and its single points in four functionals and with spin–orbit coupling, in PySCF, 2 runs (1 to 6 atoms): 14 to 126 s each on 4 vCPUs (AMD EPYC).", "ωB97X-D3(BJ) relaxations of an anion, in PySCF (6 atoms): 135 s on 4 vCPUs (AMD EPYC)."]}